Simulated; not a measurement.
{"formula": "Na6BiF12", "space_group": "P-1", "property": "Bader charges", "method": {"name": "r²SCAN, with Bader's analysis of the density", "program": "our DFT code", "known_error": "In our tests on over 100 crystals, our DFT code's and VASP's mean charges of an element differed by 0.01 e in the median, and by about 0.3 e at most, in perchlorates, where our DFT code's match a calculation with all the electrons."}, "notes": ["Sites are numbered by element in the order of the structure's list, and are given only where an element's atoms differ by 0.05 e or more.", "A Bader charge is not an oxidation state: in a salt it's usually smaller, and in an alloy it also counts how the atoms share the space.", "Our own script averages the atoms' charges, and gives any maximum of the density on a bond between two like atoms of a non-metal or metalloid to those atoms.", "The values leave out spin–orbit coupling.", "The remaining notes are on the crystal's structure and ground state.", "Where the moments lie on non-metals, the gap in r²SCAN can be far narrower than a hybrid functional's.", "r²SCAN can choose the wrong magnetic order, or give one to a crystal that really has none."], "structure": {"cell": {"a": 6.238, "b": 6.371, "c": 7.016, "alpha": 72.4, "beta": 83.79, "gamma": 89.04}, "sites": [["Na", "2i", 0.1084, 0.3615, 0.3831], ["Na", "2i", 0.3528, 0.6293, 0.8422], ["Na", "2i", 0.4549, 0.746, 0.3556], ["Bi", "1a", 0, 0, 0], ["F", "2i", 0.024, 0.2837, 0.0661], ["F", "2i", 0.0694, 0.8616, 0.2842], ["F", "2i", 0.2357, 0.5113, 0.6054], ["F", "2i", 0.3127, 0.0127, 0.8955], ["F", "2i", 0.3541, 0.56, 0.1632], ["F", "2i", 0.4154, 0.1141, 0.4081]], "relaxed_in": "r²SCAN", "starting_structure": "a calculated one from the Alexandria database"}, "values": {"mean_charges_e": {"Na": 0.9, "Bi": 3.01, "F": -0.7}, "charges_of_unlike_sites_e": {"F1": -0.67, "F2": -0.67, "F3": -0.88, "F4": -0.66, "F5": -0.85, "F6": -0.48}, "mean_basin_volumes_Å3": {"Na": 8.4, "Bi": 11.7, "F": 16.5}}, "ground_state": {"method": "r²SCAN", "program": "our DFT code", "energy_above_hull_meV_per_atom": 80, "magnetic_order": "ferromagnetic"}, "notes_on_the_results": {"notes": ["The remaining notes are on the crystal's structure and ground state.", "The crystal's relaxation began in space group R-3 with 19 atoms in the primitive cell, and didn't keep that symmetry."]}, "run_times": {"this_property": ["Our DFT code, r²SCAN single point with Bader charges (19 atoms, 150 k-points, spin-polarised): 40 s on 16 vCPUs (Intel Xeon)."]}}